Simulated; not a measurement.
{"property": "formation energy and charge levels of a defect in a 2D semiconductor or insulator", "host": "monolayer WSe₂ (2H)", "formula": "WSe2", "defect": "Mg on a site of W", "symbol": "Mg_W", "series": ["Atoms on a site of W, in monolayer WSe₂, with what is put in changing", "Monolayers with Mg on the site of a cation, with the host changing"], "method": "Plane-wave PAW DFT in our DFT code, on a free-standing monolayer that repeats only in its plane, with no symmetry and no vibrations. r²SCAN+rVV10 made 64 rough relaxations in a cell of 48 sites at one k-point, from different sites, remade bonds, random moves and net spins, and from the lowest neutral shapes among 120 relaxations in the learned potential PET-MAD and in another. r²SCAN+rVV10 relaxed the lowest few at each charge in the main cell of 108 sites at Γ, and HSE06, which has no dispersion here, relaxed the lowest few of those, and each charge's shape at the next. r²SCAN+rVV10 also tried HSE06's lowest. rev-vdW-DF2 relaxed only r²SCAN+rVV10's lowest, or failing that HSE06's. Each of these three functionals has its own lattice, which is held. Forces were brought under 0.025 eV/Å. The charges from −2 to +2 were tried. The screened hybrid is a single point on HSE06's structure. It is r²SCAN with a share of exact exchange that follows the sheet's calculated screening, from 6% at short range to 100% at long range. Spin–orbit coupling is only in the values that name it, which are single points with any moment along the normal. Each listed charge's lowest state in the main cell was tested by our DFT code's search for lower electronic states. A charged cell is corrected to a lone defect by our own form of the dielectric-slab correction (after Komsa and others, Phys. Rev. X 4, 031044), with r²SCAN+rVV10's static polarisabilities and the far atoms' potentials.", "lab_check_and_known_error": "This kind missed its lab check for levels, sites and ionisation energies, and passed it for the type of doping. The levels were measured by tunnelling in Mo and W dichalcogenides on substrates, while these sheets are free, and are themselves uncertain by 0.1 to 0.35 eV. With spin–orbit shifts added, HSE06's one-electron levels missed 21 measured depths by 0.30 eV on average (14% of the gap, against a mark of 10%), mostly by being shallower, and ordered 87% of clearly different pairs rightly. Its charge transition levels missed 12 by 0.29 eV (15%), the screened hybrid's by 0.27 (14%), and both ordered only 55% rightly. HSE06 had the measured type of doping in 24 of 26 cases, and the site, shape or spin in 10 of 14, some of them measured on thicker crystals, and two hosts' ionisation energies missed by 3% on average. Before doubtful measurements were set aside those were 25 of 29, 10 of 15 and, for three hosts, 6%. No formation energy was checked against a measurement. In r²SCAN+rVV10, and mostly in Mo and W dichalcogenides, a cell about twice as large moved formation energies and levels by 0.02 eV on average (under 1% of the mean energy or gap), though a shallow carrier's can move by 0.2. In that functional VASP repeated 49 formation energies to 0.02 eV on average (0.7% of their mean size), and 99 levels to under 0.01 eV (0.3% of the gap). In 59 cases from across this kind, a search with three times the starts found an HSE06 state that was over 0.1 eV lower (4% of a typical gap) at 10 of 195 charges, by up to 0.85 eV, though at none in a Mo or W dichalcogenide.", "definitions": "A defect counts as named while its guests stay near their sites and no other atom leaves its own by most of a bond. Other defects of the same atoms, such as swaps, weren't searched in full. Charge transition levels are thermodynamic, between the lowest shapes and spins found at each charge, and include the weakly screened energy of charging a sheet in vacuum. Of the band gaps, only the screened hybrid's and G₀W₀'s have that energy too, so a level just beyond another method's edge (a negative depth) can be inside a free sheet's gap. The screened hybrid's depths can be a few tenths of an eV too large, as its gap is mostly wider than G₀W₀'s and lacks spin–orbit coupling. A substrate or a dielectric would narrow the gap, and make donors and acceptors shallower. A carrier spreads over the cell if its mean weight on the outer half of the atoms is over 60% of that on all. A charge that is only such a carrier isn't counted, and a method that doesn't hold a charge has no value for its levels. A defect that is positive at mid-gap acts as a donor, and one that is negative as an acceptor, while a neutral one may still be a deep trap. There two charges are given where a level lies within 0.1 eV, and a neutral defect's spread carrier counts as given up. The screening length is 2π times the in-plane polarisability. One-electron levels are Kohn–Sham eigenvalues above that method's valence band, aligned by the far atoms with no charge correction. They're among the ten bands on either side of the last filled one, less those that spread over the cell. Without spin or spin–orbit coupling each holds two electrons. HSE06's solid reservoirs have r²SCAN+rVV10's cells, which are scaled to its own minimum unless they hold layers, chains or molecules. In a limit that is rich in one of the host's elements, the monolayer sets the other's, and no further compound is considered. A method in which the monolayer is unstable against its elements has no such limits. Heights count from the bent sheet, and nearest atoms are in Å from the defect's middle, with z along the normal. Moments are Hirshfeld's. A small v is a vacancy.", "notes": ["Mg_W(0) is counted, in r²SCAN+rVV10 and the runs that start from it, with a net spin of 0 μB.", "Mg_W(0) has another spin within 0.05 eV in HSE06, so its spin is undecided.", "Mg_W(-1) has another spin within 0.05 eV in HSE06, so its spin is undecided.", "Mg_W(-2) is counted, in r²SCAN+rVV10 and the runs that start from it, with a net spin of 0 μB.", "Mg_W(-2) has another spin within 0.05 eV in HSE06, so its spin is undecided.", "In HSE06 the level to the charge +2 lies well inside the valence band, and isn't listed.", "In HSE06 the charge +1 is stable over less than 0.15 eV, which is within the method's error.", "In HSE06 the charge -2 is stable over less than 0.15 eV, which is within the method's error."], "host_values": {"lattice_constants_Å": {"HSE06": [3.287], "r²SCAN+rVV10": [3.299], "rev-vdW-DF2": [3.304]}, "bonds_in_HSE06_Å": {"W–Se": [2.52]}, "band_gap_eV": {"HSE06": 2.08, "screened hybrid": 2.58, "r²SCAN+rVV10": 1.7, "rev-vdW-DF2": 1.6, "r²SCAN+rVV10 with spin–orbit coupling": 1.41, "G₀W₀ from r²SCAN, on HSE06's structure": 2.35}, "valence_band_from_the_vacuum_eV": {"HSE06": -5.47, "screened hybrid": -5.77, "r²SCAN+rVV10": -5.34, "rev-vdW-DF2": -5.31, "r²SCAN+rVV10 with spin–orbit coupling": -5.09}, "static_screening_length_in_r²SCAN+rVV10_Å": 44.1, "formation_energy_eV_per_formula_unit": {"HSE06": -1.94, "r²SCAN+rVV10": -1.62, "rev-vdW-DF2": -1.48}}, "formation_energy_when_neutral_eV": {"caution": "Some of these results are doubtful; see the notes after them.", "from hcp Mg and bcc W": {"HSE06": 2.83, "r²SCAN+rVV10": 2.35, "rev-vdW-DF2": 2.44}, "on the two limits": "They are lower bounds, since a guest's own compounds with the host's elements may form first, which can raise them by several eV.", "W-rich, with Mg from hcp Mg": {"HSE06": 2.83, "r²SCAN+rVV10": 2.35, "rev-vdW-DF2": 2.44}, "Se-rich, with Mg from hcp Mg": {"HSE06": 0.89, "r²SCAN+rVV10": 0.73, "rev-vdW-DF2": 0.96}, "notes_on_the_results": {"caution": ["At the charge 0, r²SCAN+rVV10 has another shape or spin than HSE06, and rev-vdW-DF2 starts from that."]}}, "charge_with_the_Fermi_level_at_mid_gap": {"HSE06": "-1", "screened hybrid": "0 or -1", "r²SCAN+rVV10": "0 or -1", "rev-vdW-DF2": "0 or -1"}, "charges_stable_within_the_gap": {"HSE06": [1, 0, -1, -2], "screened hybrid": [1, 0, -1, -2]}, "charge_transition_levels": [{"transition": "(+1/0)", "caution": "Some of these results are doubtful; see the notes after them.", "from_the_vacuum_eV": {"HSE06": -5.37, "screened hybrid": -5.39, "r²SCAN+rVV10": -5.37, "rev-vdW-DF2": -5.36, "r²SCAN+rVV10 with spin–orbit coupling": -5.31}, "above_the_valence_band_eV": {"HSE06": 0.1, "screened hybrid": 0.38, "r²SCAN+rVV10": -0.02, "rev-vdW-DF2": -0.05, "r²SCAN+rVV10 with spin–orbit coupling": -0.22}, "below_the_conduction_band_eV": {"HSE06": 1.97, "screened hybrid": 2.2, "r²SCAN+rVV10": 1.72, "rev-vdW-DF2": 1.65, "r²SCAN+rVV10 with spin–orbit coupling": 1.63}, "notes_on_the_results": {"caution": ["At the charge 0, r²SCAN+rVV10 has another shape or spin than HSE06, and rev-vdW-DF2 starts from that."]}}, {"transition": "(0/-1)", "caution": "Some of these results are doubtful; see the notes after them.", "from_the_vacuum_eV": {"HSE06": -4.56, "screened hybrid": -4.58, "r²SCAN+rVV10": -4.56, "rev-vdW-DF2": -4.51, "r²SCAN+rVV10 with spin–orbit coupling": -4.46}, "above_the_valence_band_eV": {"HSE06": 0.92, "screened hybrid": 1.19, "r²SCAN+rVV10": 0.78, "rev-vdW-DF2": 0.8, "r²SCAN+rVV10 with spin–orbit coupling": 0.63}, "below_the_conduction_band_eV": {"HSE06": 1.16, "screened hybrid": 1.39, "r²SCAN+rVV10": 0.92, "rev-vdW-DF2": 0.8, "r²SCAN+rVV10 with spin–orbit coupling": 0.79}, "notes_on_the_results": {"caution": ["At the charge 0, r²SCAN+rVV10 has another shape or spin than HSE06, and rev-vdW-DF2 starts from that."]}}, {"transition": "(-1/-2)", "caution": "Some of these results are doubtful; see the notes after them.", "from_the_vacuum_eV": {"HSE06": -3.43, "screened hybrid": -3.46, "r²SCAN+rVV10": -3.49, "rev-vdW-DF2": -3.59, "r²SCAN+rVV10 with spin–orbit coupling": -3.49}, "above_the_valence_band_eV": {"HSE06": 2.04, "screened hybrid": 2.3, "r²SCAN+rVV10": 1.85, "rev-vdW-DF2": 1.72, "r²SCAN+rVV10 with spin–orbit coupling": 1.6}, "below_the_conduction_band_eV": {"HSE06": 0.04, "screened hybrid": 0.27, "r²SCAN+rVV10": -0.15, "rev-vdW-DF2": -0.12, "r²SCAN+rVV10 with spin–orbit coupling": -0.19}, "notes_on_the_results": {"caution": ["At the charge -2, r²SCAN+rVV10 has another shape or spin than HSE06, and rev-vdW-DF2 starts from that."]}}], "agreement_of_the_methods": "HSE06, r²SCAN+rVV10 and rev-vdW-DF2 agree on the sign of the formation energy from the elements, and span 0.48 eV, or 17% of the largest. HSE06, screened hybrid, r²SCAN+rVV10 and rev-vdW-DF2 agree on its charge at mid-gap, though a level lies close to there. From the vacuum, the 4 functionals' (+1/0) levels span 0.03 eV, or 1% of HSE06's gap. From the vacuum, the 4 functionals' (0/-1) levels span 0.07 eV, or 3% of HSE06's gap. From the vacuum, the 4 functionals' (-1/-2) levels span 0.16 eV, or 8% of HSE06's gap.", "states": [{"charge": 1, "method": "HSE06", "net_spin_μB": 1, "structure": "One Mg lies on a site of W, with 6 Se at 2.62 (×4) and 2.66 (×2) Å and 6 W at 3.38 (×4) and 3.44 (×2) Å.", "largest_moments_μB": ["W 0.33", "W 0.33"], "Bader_charges_e": ["Mg +1.66"], "one_electron_levels_in_the_gap_eV": {"HSE06": ["0.11: up, filled, 67% on W, 32% on Se", "0.67: up, empty, 63% on W, 35% on Se", "0.78: up, empty, 62% on W, 35% on Se", "1.83: up, empty, 74% on W, 25% on Se", "0.69: down, empty, 63% on W, 35% on Se", "0.75: down, empty, 64% on W, 33% on Se", "1.10: down, empty, 63% on W, 33% on Se", "1.99: down, empty, 73% on W, 26% on Se"], "r²SCAN+rVV10 with spin–orbit coupling": ["0.17 (×2): empty", "0.25: empty", "0.37: empty", "0.48: empty", "1.22: empty"]}, "charge_correction_eV": 0.69, "nearest_atoms": ["Mg 0.00 0.00 0.00", "Se 1.76 -1.01 1.67", "Se 1.76 -1.01 -1.67", "Se -1.76 -1.01 1.67", "Se -1.76 -1.01 -1.67", "Se 0.00 2.09 1.66", "Se 0.00 2.09 -1.66", "W 1.70 -2.92 0.00", "W -1.71 -2.92 0.00", "W 3.39 -0.08 0.00", "W -3.39 -0.08 0.00", "W -1.64 3.03 0.00", "W 1.64 3.03 0.00"]}, {"charge": 0, "method": "HSE06", "net_spin_μB": 2, "structure": "One Mg lies on a site of W, with 6 Se at 2.60 (×2) and 2.64 (×4) Å and 6 W at 3.36 (×2) and 3.42 (×4) Å.", "largest_moments_μB": ["W 0.41", "W 0.41", "W 0.31", "W 0.31", "Se 0.06", "Se 0.06"], "Bader_charges_e": ["Mg +1.66"], "one_electron_levels_in_the_gap_eV": {"HSE06": ["0.18: up, filled, 65% on W, 33% on Se", "0.24: up, filled, 62% on W, 35% on Se", "0.84: up, empty, 61% on W, 36% on Se", "1.86: up, empty, 74% on W, 26% on Se", "0.90: down, empty, 61% on W, 37% on Se", "1.03: down, empty, 65% on W, 32% on Se", "1.36: down, empty, 63% on W, 34% on Se"], "r²SCAN+rVV10 with spin–orbit coupling": ["0.03 (×2): filled", "0.38 (×2): empty", "0.55 (×2): empty"]}, "nearest_atoms": ["Mg 0.00 0.00 0.00", "Se 1.72 -0.99 1.68", "Se 1.72 -0.99 -1.68", "Se -1.78 -1.02 1.66", "Se -0.01 2.06 1.66", "Se -1.78 -1.02 -1.66", "Se -0.01 2.06 -1.66", "W 1.70 -2.90 0.00", "W 3.36 -0.02 0.00", "W -1.63 3.00 0.00", "W -3.42 -0.09 0.00", "W 1.66 2.98 0.00", "W -1.75 -2.93 0.00"], "next_states_found": [{"higher_by_eV": {"HSE06": 0.0}, "net_spin_μB": 0, "structure": "One Mg lies on a site of W, with 6 Se at 2.60 (×2) and 2.64 (×4) Å and 6 W at 3.36 (×2) and 3.41 (×4) Å. Its moments are opposed (a broken-symmetry state), so this isn't a true gap between multiplets."}]}, {"charge": -1, "method": "HSE06", "net_spin_μB": 3, "structure": "One Mg lies on a site of W, with 6 Se at 2.62 Å and 6 W at 3.39 Å.", "largest_moments_μB": ["W 0.38", "W 0.38", "W 0.38", "W 0.38", "W 0.38", "W 0.38", "Mg 0.07"], "Bader_charges_e": ["Mg +1.66"], "one_electron_levels_in_the_gap_eV": {"HSE06": ["0.30 (×2): up, filled, 62% on W, 36% on Se", "0.39: up, filled, 60% on W, 36% on Se", "1.87: up, empty, 73% on W, 26% on Se", "1.27 (×2): down, empty, 62% on W, 35% on Se", "1.54: down, empty, 63% on W, 34% on Se"], "r²SCAN+rVV10 with spin–orbit coupling": ["0.21: filled", "0.24: filled", "0.59: empty", "0.76: empty", "0.88: empty", "1.30: empty"]}, "charge_correction_eV": 0.78, "nearest_atoms": ["Mg 0.00 0.00 0.00", "Se 1.75 -1.01 1.67", "Se 0.00 2.02 1.67", "Se -1.75 -1.01 -1.67", "Se 0.00 2.02 -1.67", "Se 1.75 -1.01 -1.67", "Se -1.75 -1.01 1.67", "W -1.65 2.96 0.00", "W -3.39 -0.05 0.00", "W 1.74 -2.91 0.00", "W 3.39 -0.05 0.00", "W 1.65 2.96 0.00", "W -1.74 -2.91 0.00"], "next_states_found": [{"higher_by_eV": {"HSE06": 0.03}, "net_spin_μB": 1, "structure": "One Mg lies on a site of W, with 6 Se at 2.62 Å and 6 W at 3.39 Å. Its moments are opposed (a broken-symmetry state), so this isn't a true gap between multiplets."}]}, {"charge": -2, "method": "HSE06", "net_spin_μB": 2, "structure": "One Mg lies on a site of W, with 6 Se at 2.60 (×4) and 2.65 (×2) Å and 6 W at 3.35 (×2), 3.38 (×2) and 3.42 (×2) Å.", "largest_moments_μB": ["W 0.44", "W 0.44", "W 0.29", "W 0.29"], "Bader_charges_e": ["Mg +1.66"], "one_electron_levels_in_the_gap_eV": {"HSE06": ["0.50 (×2): up, filled, 60% on W, 37% on Se", "0.70: up, filled, 62% on W, 35% on Se", "0.01 (×2): down, filled, 85% on Se, 11% on W", "0.73: down, filled, 62% on W, 36% on Se", "1.49: down, empty, 61% on W, 37% on Se", "1.55: down, empty, 63% on W, 34% on Se"], "r²SCAN+rVV10 with spin–orbit coupling": ["0.31 (×2): filled", "0.51 (×2): filled", "0.89 (×2): empty"]}, "charge_correction_eV": 3.07, "nearest_atoms": ["Mg 0.00 0.00 0.00", "Se 1.74 -0.99 1.67", "Se 1.74 -0.99 -1.67", "Se -1.73 -0.99 -1.67", "Se -1.73 -0.99 1.67", "Se 0.01 2.05 1.67", "Se 0.01 2.05 -1.67", "W -1.65 -2.91 0.00", "W 1.66 -2.91 0.00", "W -3.37 -0.07 0.00", "W 3.38 -0.07 0.00", "W -1.64 3.00 0.00", "W 1.65 3.00 0.00"], "next_states_found": [{"higher_by_eV": {"HSE06": 0.0}, "net_spin_μB": 0, "structure": "One Mg lies on a site of W, with 6 Se at 2.61 (×4) and 2.64 (×2) Å and 6 W at 3.35 (×2), 3.38 (×2) and 3.42 (×2) Å. Its moments are opposed (a broken-symmetry state), so this isn't a true gap between multiplets."}]}], "run_times": ["r²SCAN+rVV10 single point in our DFT code (48 atoms): 18 s on 4 vCPUs (AMD EPYC).", "r²SCAN+rVV10 rough relaxations of the search, up to eight in turn, in our DFT code, 20 runs (48 atoms): 42 to 1,350 s each on 4 vCPUs (AMD EPYC, Intel Xeon).", "relaxations with a learned potential, and not DFT (48 atoms): 3 s on one shared H100.", "relaxations with the learned potential PET-MAD, and not DFT (48 atoms): 79 s on 16 vCPUs (AMD EPYC).", "r²SCAN+rVV10 single point in our DFT code, 7 runs (108 atoms): 36 to 407 s each on 16 vCPUs (AMD EPYC, Intel Xeon).", "r²SCAN+rVV10 relaxation in our DFT code, 11 runs (108 atoms): 84 to 418 s each on 16 vCPUs (AMD EPYC, AMD EPYC 9755, Intel Xeon).", "HSE06 single point in our DFT code (108 atoms): 14 s on one H200.", "HSE06 relaxation in our DFT code, 7 runs (108 atoms): 223 to 839 s each on 16 vCPUs (AMD EPYC, Intel Xeon).", "HSE06 relaxation in our DFT code, 4 runs (108 atoms): 13 to 23 s each on one H100.", "HSE06 search for a lower electronic state in our DFT code, 5 runs (108 atoms): 42 to 56 s each on one H100.", "r²SCAN+rVV10 search for a lower electronic state in our DFT code, 7 runs (108 atoms): 244 to 4,401 s each on 16 vCPUs (AMD EPYC, Intel Xeon).", "screened hybrid single point in our DFT code (108 atoms): 24 s on one H100.", "screened hybrid single point with a search for a lower electronic state in our DFT code, 5 runs (108 atoms): 47 to 116 s each on one H100.", "rev-vdW-DF2 single point in our DFT code (108 atoms): 27 s on 16 vCPUs (AMD EPYC).", "rev-vdW-DF2 relaxation with a search for a lower electronic state in our DFT code, 5 runs (108 atoms): 63 to 529 s each on 16 vCPUs (AMD EPYC, Intel Xeon).", "r²SCAN+rVV10 spin–orbit single point in our DFT code (108 atoms): 14 s on one H100.", "r²SCAN+rVV10 spin–orbit single point with a search for a lower electronic state in our DFT code, 5 runs (108 atoms): 23 to 72 s each on one H100."]}